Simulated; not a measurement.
{"formula": "Ra2CdGe2O7", "space_group": "P-42_1m", "property": "orbital make-up of the electronic states", "method": {"name": "r²SCAN, with Löwdin's projections of the states", "program": "our DFT code", "known_error": "In our tests on 61 crystals, our DFT code and VASP agreed within 0.05 eV on a centre and 1 point on a share nine times in ten, but another choice of orbitals often changes a share by 10 to 60% of itself, and typically moves a centre by 0.1 eV, or by 0.3 for an early metal's d and 0.7 for a metal's p."}, "notes": ["Our DFT code projects the states on free atoms' orbitals, made orthogonal by Löwdin's method, and our own script averages over energy, so counts and shares are approximate.", "A shell's centre is the mean energy of the middle 80% of its filled states, over all its element's atoms, and its marks are the means around their 10% and 90% points. Its count includes its share of the bonds, so a formally empty shell has one too.", "What a shell has below the lowest energy that is counted, as in the 2s bands of N, O and F, is left out, so its count can be short.", "In our tests against measurement (in arXiv:1505.05245 and arXiv:2007.11150), r²SCAN put the d states of Zn and Cd 1.6 to 3.2 eV too high.", "Energies are from the valence-band top, and states are counted down to −12 eV, or −17 for Cd 4d and Ge 4s. A shell may have gaps between its marks, so its centre is a mean and needn't be a level. Weight in a distant band can pull a mark far out, and the centre too.", "The shares of the highest filled and the lowest empty state are means over any states that are degenerate with them. Those within 0.3 eV can differ, since a flatter band nearby can outweigh that state.", "The empty d shell of Ra is projected on for the shares, and not for the counts.", "The d shell of Ra is wide enough to take in part of the neighbours' states, so its weight in the filled states can be too high.", "The values leave out spin–orbit coupling.", "The remaining notes are on the crystal's structure and ground state.", "Nearly all the compounds of Ra from which the hull is built are copies of like elements' compounds, so a missing competing phase is likelier than usual.", "The gap in r²SCAN is typically 20 to 30% too narrow, by our tests."], "caution": "Some of these results are doubtful; see the notes after them.", "values": {"filled_shells": {"Cd 4d": {"electrons_per_atom": 10.0, "centre_eV": -5.88, "lower_mark_eV": -6.4, "upper_mark_eV": -4.0}, "Ge 4s": {"electrons_per_atom": 0.5, "centre_eV": -6.32, "lower_mark_eV": -8.2, "upper_mark_eV": -4.4}, "Ge 4p": {"electrons_per_atom": 1.0, "centre_eV": -3.25, "lower_mark_eV": -5.9, "upper_mark_eV": -1.7}, "O 2p": {"electrons_per_atom": 5.2, "centre_eV": -1.61, "lower_mark_eV": -5.0, "upper_mark_eV": -0.3}}, "shares_within_0.3_eV_of_the_valence_band_top_percent": {"O 2p": 91, "Cd 4d": 4, "Ra 6d": 1, "the rest": 4}, "shares_within_0.3_eV_of_the_conduction_band_bottom_percent": {"O 2p": 10, "Ge 4s": 7, "Ra 6d": 3, "the rest": 80}, "shares_of_the_highest_filled_state_percent": {"O 2p": 89, "Cd 4d": 8, "the rest": 3}, "shares_of_the_lowest_empty_state_percent": {"Ge 4s": 7, "O 2p": 7, "Ra 6d": 2, "the rest": 83}}, "structure": {"cell": {"a": 8.768, "c": 5.652}, "sites": [["Ra", "4e", 0.1651, 0.6651, 0.4922], ["Cd", "2a", 0, 0, 0], ["Ge", "4e", 0.3635, 0.8635, 0.0469], ["O", "2c", 0, 0.5, 0.8457], ["O", "4e", 0.3602, 0.8602, 0.7419], ["O", "8f", 0.0765, 0.1984, 0.8017]], "relaxed_in": "r²SCAN", "starting_structure": "a guess, made by putting other elements into another crystal's structure, with its cell estimated from like compounds, by learned potentials and a fit to DFT's volumes"}, "ground_state": {"method": "r²SCAN", "program": "our DFT code", "energy_above_hull_meV_per_atom": 0, "magnetic_order": "none"}, "notes_on_the_results": {"notes": ["The rest of the states lies in shells that aren't named, such as most elements' outer s, or in no orbital, as between the atoms. At the conduction-band bottom it is so large that the named shells are a poor description. Most metals' empty p shells aren't projected on, so their neighbours' counts and shares take in part of that weight."]}, "run_times": {"this_property": ["Our DFT code, r²SCAN single point with density of states, 2 runs (24 atoms, 45 k-points, 490-point k-mesh for the density of states): 1.9 to 2.4 min each on 16 vCPUs (Intel Xeon).", "Of these, the runs added for the analysis of the shells (methods run: r²SCAN) used 30 vCPU-minutes.", "Of these, the runs added for the analysis of the band edges (methods run: r²SCAN) used 38 vCPU-minutes.", "A calculation may also rest on runs that weren't added for it."]}}